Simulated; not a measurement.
{"formula": "Y8As4S3", "space_group": "C2/m", "property": "electric field gradients and quadrupole couplings", "method": {"name": "r²SCAN", "program": "dft", "known_error": "In our tests on 74 crystals, 83 quadrupole couplings of various elements lay typically 10% from the measured ones, and within 25% four times in five, though small ones can be far off."}, "notes": ["The gradients are for atoms at rest. Vzz is the tensor's principal value of largest size. A coupling is the size of eQVzz/h, for the isotope's tabulated quadrupole moment Q (Stone, IAEA, INDC(NDS)-0833, 2021). A site's number counts its element's sites in the structure's order."], "caution": "Some of these results are doubtful; see the notes after them.", "structure": {"cell": {"a": 11.317, "b": 11.335, "c": 7.994, "beta": 134.73}, "sites": [["Y", "4g", 0, 0.2495, 0], ["Y", "4h", 0, 0.2501, 0.5], ["Y", "4i", 0.2462, 0, 0.4946], ["Y", "4i", 0.25, 0, 0.9981], ["As", "2a", 0, 0, 0], ["As", "2d", 0, 0.5, 0.5], ["As", "4e", 0.25, 0.25, 0], ["S", "2c", 0, 0, 0.5], ["S", "4f", 0.25, 0.25, 0.5]], "relaxed_in": "r²SCAN", "starting_structure": "a calculated one from the Alexandria database"}, "values": {"sites": {"Y1": {"Vzz_1e21_V_per_m2": -5.58, "asymmetry": 0.53}, "Y2": {"Vzz_1e21_V_per_m2": -4.65, "asymmetry": 0.97}, "Y3": {"Vzz_1e21_V_per_m2": 2.86, "asymmetry": 0.38}, "Y4": {"Vzz_1e21_V_per_m2": -4.07, "asymmetry": 0.52}, "As1": {"Vzz_1e21_V_per_m2": -0.82, "asymmetry": 0.66, "Vzz_axis": "at 57° to its shortest bond (to Y)", "isotope": "75As", "quadrupole_coupling_size_MHz": 6.18, "highest_NQR_line_MHz": 3.31}, "As2": {"Vzz_1e21_V_per_m2": 2.36, "asymmetry": 0.38, "Vzz_axis": "at 90° to its shortest bond (to Y)", "isotope": "75As", "quadrupole_coupling_size_MHz": 17.8, "highest_NQR_line_MHz": 9.09}, "As3": {"Vzz_1e21_V_per_m2": -2.11, "asymmetry": 0.73, "Vzz_axis": "at 40° to its shortest bond (to Y)", "isotope": "75As", "quadrupole_coupling_size_MHz": 15.9, "highest_NQR_line_MHz": 8.61}, "S1": {"Vzz_1e21_V_per_m2": -0.86, "asymmetry": 0.4, "isotope": "33S", "quadrupole_coupling_size_MHz": 1.44, "highest_NQR_line_MHz": 0.741}, "S2": {"Vzz_1e21_V_per_m2": 0.93, "asymmetry": 0.85, "isotope": "33S", "quadrupole_coupling_size_MHz": 1.56, "highest_NQR_line_MHz": 0.87}}}, "ground_state": {"method": "r²SCAN", "program": "dft", "energy_above_hull_meV_per_atom": 27, "magnetic_order": "none"}, "notes_on_the_results": {"notes": ["By Löwdin's projections, As1's p orbital along the axis of Vzz holds 1.34 electrons, and the two across it 1.34 each on average; As2's p orbital along the axis of Vzz holds 1.35 electrons, and the two across it 1.36 each on average; As3's p orbital along the axis of Vzz holds 1.36 electrons, and the two across it 1.36 each on average. These counts move charge from anions to cations, so they compare only between sites with like neighbours, and to about 0.03 electron. In our tests an imbalance of under 0.2 electron followed the gradient poorly.", "At Y1, Y2, Y3, Y4, S1 and S2, a coarser mesh of k-points may change the gradient by up to a quarter, or by 0.04 × 10²¹ V/m² where it is small.", "Where the asymmetry is near 1, Vzz's sign and axis say little."]}, "run_times": {"this_property": ["r²SCAN single point with electric field gradients, 2 runs (15 atoms): 12 s (252 k-points) and 25 s (8×8×8 k-mesh) on 16 vCPUs.", "r²SCAN single point (15 atoms, 252 k-points): 23 s on 16 vCPUs (AMD EPYC).", "Together these used 16 vCPU-minutes."]}}